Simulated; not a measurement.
{"series": "CH3NHCH2CH2N(CH3)CH3*, on the clean faces of conductors", "what_changes": "the face", "about": "These values are gathered from the members' own records, and the series may have further members that aren't given here. A pair of members is compared in the methods that have both. The methods disagree on it if two put it in opposite orders, each by more than any stated margin, and it's otherwise too close to tell if one is within that margin. Signs are counted likewise. A percentage is null where the mean size is within the margin. Agreement between methods doesn't show that they're right.", "quantities": [{"quantity": "the energy of CH3NHCH2CH2N(CH3)CH3(g) → CH3NHCH2CH2N(CH3)CH3*, in eV", "methods_and_checks": ["Plane-wave PAW DFT. rev-vdW-DF2 made the structures and vibrations, from starts that learned potentials proposed, and r²SCAN+rVV10, optB88-vdW and RPBE are single points on those structures. optB88-vdW is close kin to rev-vdW-DF2, so their agreement shows little, and RPBE has no dispersion, so it binds large fragments too weakly. A star marks what is adsorbed. Each fragment is alone in its cell on a clean face, where a film that grows is crowded and rough. Energies are electronic, with no zero-point energy unless they say so. Against 9 binding energies of H, O and small molecules on Ru, Rh and Ir, derived from measurements, the mean absolute error was 0.33 eV (29% of the mean size) in rev-vdW-DF2, 0.49 (43%) in r²SCAN+rVV10, 0.33 (29%) in optB88-vdW and 0.29 (25%) in RPBE. In rev-vdW-DF2, all of them were too strong. RPBE's error is mostly that of NH₃ and two alkanes, which it binds too weakly or not at all. In rev-vdW-DF2, 7 differences between them of over 0.2 eV (0.61 on average) were 25% off, and 100% had the right sign. So rev-vdW-DF2 missed our pass mark (0.2 eV and 25%, with differences under 50% off and 85% right in sign). Trends between faces are barely tested. No measured case had a halogen, a precursor or a large ligand, or was on Mo or a compound."], "members": [{"member": "CoSi₂(111)", "rev-vdW-DF2": -1.77, "r²SCAN+rVV10": -2.05, "optB88-vdW": -1.79, "RPBE": -0.15}, {"member": "NiAl(100)", "rev-vdW-DF2": -2.09, "r²SCAN+rVV10": -2.22, "optB88-vdW": -2.16, "RPBE": -0.62}, {"member": "NiSi(111)", "rev-vdW-DF2": -1.87, "r²SCAN+rVV10": -2.14, "optB88-vdW": -1.89, "RPBE": -0.14}, {"member": "Ni₂Al₃(10-11)", "rev-vdW-DF2": -1.89, "r²SCAN+rVV10": -2.0, "optB88-vdW": -1.95, "RPBE": -0.51}], "agreement": {"margin": 0.05, "all methods but RPBE": {"on_each_member's_sign": {"agree": 4, "disagree": 0}, "on_each_pair's_order": {"agree": 4, "disagree": 1, "too_close_to_tell": 1}}, "all methods": {"on_each_member's_sign": {"agree": 4, "disagree": 0}, "on_each_pair's_order": {"agree": 3, "disagree": 1, "too_close_to_tell": 2}}, "r²SCAN+rVV10 against rev-vdW-DF2": {"on_each_member's_sign": {"agree": 4, "disagree": 0}, "on_each_pair's_order": {"agree": 4, "disagree": 0, "too_close_to_tell": 2}, "mean_difference": -0.198, "mean_absolute_difference_as_percent_of_the_mean_size": 10.4, "mean_absolute_difference_in_changes_between_members_as_percent_of_their_mean_size": 66.3}, "optB88-vdW against rev-vdW-DF2": {"on_each_member's_sign": {"agree": 4, "disagree": 0}, "on_each_pair's_order": {"agree": 5, "disagree": 0, "too_close_to_tell": 1}, "mean_difference": -0.0425, "mean_absolute_difference_as_percent_of_the_mean_size": 2.2, "mean_absolute_difference_in_changes_between_members_as_percent_of_their_mean_size": 19.4}, "RPBE against rev-vdW-DF2": {"on_each_member's_sign": {"agree": 4, "disagree": 0}, "on_each_pair's_order": {"agree": 4, "disagree": 0, "too_close_to_tell": 2}, "mean_difference": 1.55, "mean_absolute_difference_as_percent_of_the_mean_size": 81.4, "mean_absolute_difference_in_changes_between_members_as_percent_of_their_mean_size": 122.4}}}]}